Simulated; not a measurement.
{"property": "core-level binding energies and their shifts (XPS)", "surface": "hydroxylated hexagonal La₂O₃(0001), with 10.0 OH per nm²", "species": "What this step leaves on the surface.", "step": "First ligand exchange, on hydroxylated hexagonal La₂O₃(0001), with 10.0 OH per nm²: Hf(NMe₂)₄ binds at O–H and loses NMe₂ as HNMe₂", "equation": "O–H* + Hf(NMe₂)₄ → O–Hf(NMe₂)₃* + HNMe₂", "notation": "A star marks what is bound to the surface. NMe₂ is dimethylamido.", "molecules": ["Hf(NMe₂)₄, tetrakis(dimethylamido)hafnium (TDMAH)", "HNMe₂, dimethylamine"], "structure_from": "r²SCAN+rVV10 in our DFT code relaxed it, after a search with a learned potential. In that functional the step's energy is -2.42 eV, where a negative one is downhill. That doesn't show that the step occurs, and the product may have lower forms.", "series": ["Core levels after a step on several surfaces: Hf(NMe₂)₄ binds at X–H and loses NMe₂ as HNMe₂, changing the surface", "Core levels after a step on hydroxylated hexagonal La₂O₃(0001), with 10.0 OH per nm²: M(NMe₂)₄ binds at O–H and loses NMe₂ as HNMe₂, changing the central atom M", "Core levels after a step on hydroxylated hexagonal La₂O₃(0001), with 10.0 OH per nm²: HfL₄ binds at O–H and loses L as HL, changing the ligand L"], "slab": "The slab was cut from the bulk crystal, with 2 layers of five planes, of which the lowest is held. Water was split on it, at places that were sought with the learned potential PET-MAD and ranked in r²SCAN+rVV10. Its top layer is an oxyhydroxide, with one OH in twelve buried. Its back is bare and relaxed. Here its cell has 60 O, 36 La, 29 H, Hf, 6 C and 3 N in all, on 1.20 nm², which makes 0.83 of the added species per nm². The ending has many forms. This is the lowest that a search found in this cell, and an adsorbate may bring about a lower one. The clean face is metastable, as a rearranged form of a slab of 108 atoms lies about 0.2 eV lower in r²SCAN+rVV10.", "definition": "A binding energy is the energy that takes one electron out of that atom's core shell, with the other electrons relaxed and the nuclei held, as in the main line of an X-ray photoelectron spectrum (XPS). It counts from the clean face's vacuum level, with the substrate's own lines held where they are on the clean face, as spectra are aligned in practice. A measured spectrum counts from the sample's Fermi level, and so lies several eV lower, so it's the distances between the lines here, the substrate's included, that compare with one. A shift is this line less the other, so that a positive one is a higher binding energy. Its initial-state part is the change in the depth of the shell's Kohn–Sham level without a hole, and its final-state part is the rest, which is negative where the hole is better screened. Satellites, multiplets and vibrations are left out.", "method": "Plane-wave PAW DFT in VASP 6.6.1, in r²SCAN, HSE06 and PBEsol, all on that one structure, with a cutoff of 450 eV, real-space projectors, Gaussian smearing of 0.05 eV, the Γ point, and the Coulomb kernel cut off across the vacuum. The PAW files are O, La, H, Hf_sv_GW, C and N_GW. Each energy is the difference of two self-consistent total energies, with and without the hole (ΔSCF). The hole is spherical and has no spin, and the rest of the core is frozen. The runs have no spin. The electron leaves the slab. Our own classical correction turns the thin slab, with a hole in every cell, into a thick solid with one hole. It treats the hole as a charge in a layered dielectric (after Komsa and Pasquarello, Phys. Rev. Lett. 110, 095505, 2013), whose permittivity is the slab's own answer to a field in r²SCAN. With a hole the bands' fillings are held, with few or no empty bands, so VASP's warnings of too few bands and of their order are expected. The energy is minimised until a step gains under 3 meV, or for at most 16 steps (twice, if those still gain over 30), in PBEsol from the ground state's orbitals, and then in each other functional from the last one's. That aims at the state which grows out of the ground state, though where the hole pulls an empty level down, electrons can drift into it. Charges are Bader's, from critic2, and count the hole's own. They're only a rough guide to a shift, since a hole makes its atom's basin swell, and the border between two atoms of one element moves easily. So a species' gain of Bader electrons overstates what the hole draws from the slab, most of all where its atom is bonded to the surface. A bond here is a distance within about 0.4 Å of the sum of two covalent radii.", "scale": "The calculation gives only differences, so each functional is made to match one measured line of each element, which no shift depends on: Hf 4f7/2 at 14.2 eV from the Fermi level in hafnium (as given by the X-Ray Data Booklet), with HSE06 made to match r²SCAN on HfCl4 gas instead; N 1s at 405.52 eV in NH3 gas (as given by Jana and Herbert, 2023); C 1s at 290.84 eV in CH4 gas (as given by Wang and Chong, 2025); O 1s at 539.9 eV in H2O gas (as given by Ozaki et al., 2016). ", "known_errors": "Our lab check was on OH, water and small molecules on oxides, half of them on TiO₂. r²SCAN missed 14 measured shifts between two lines of one element in one sample by 0.30 eV on average, or 11% of their mean size (HSE06 by 0.31 eV and PBEsol by 0.29 eV), and by 1.1 at most, and had the right sign in 14 of the 14 of 0.2 eV or more. It missed 4 distances between lines of unlike elements by 0.34 eV on average, or 0.16% (HSE06 by 0.26 eV and PBEsol by 0.53 eV), and by 0.5 at most. That met our own marks. It had no case like this one, with such a species on this sort of substrate, so these values' errors may be larger. A transition metal's own line in a compound is less sure: r²SCAN missed 6 measured shifts of Ti, Cr, Fe and Co between gases by 0.45 eV on average, or 18% (HSE06 by 0.30 eV). The scale of Hf is set in a metallic crystal, and carries over to other materials less well. On such scales r²SCAN's binding energies of gases were off from measurements by -0.1 to +0.1 eV for Sn, -1.2 to -0.3 eV for Ti, -1.1 to -0.3 eV for Cr, +0.3 to +0.4 eV for Fe and +0.2 to +0.9 eV for Co (at most 0.3%), and no other element was tested. A distance between such a line and another element's has that error too, and shifts between like compounds should be surer. On the molecules by which we chose the PAW files, r²SCAN's shifts differed on average from those of all-electron PySCF, whose whole core relaxes, by 0.04 eV for Hf (2%; 3 molecules; 0.25 eV in the final-state part alone), 0.04 eV for N (1%; 8 molecules; 0.02 eV in the final-state part alone), 0.05 eV for C (1%; 10 molecules; 0.03 eV in the final-state part alone) and 0.03 eV for O (2%; 8 molecules; 0.05 eV in the final-state part alone). In tests on a few insulators and semiconductors, a line moved by 0.03 eV on average and 0.16 at most with the holes twice as far apart, at the same coverage (21 holes, in PBEsol); by 0.03 eV on average and 0.10 at most with a thicker slab (9 holes, in PBEsol); by 0.01 eV on average and 0.08 at most with a finer k-mesh (15 holes, in PBEsol); by 0.03 eV on average and 0.13 at most with a cutoff of 600 eV and exact projectors (9 holes, in r²SCAN). Between our thin slabs of one compound, the distance of the substrate's own lines from each other varies by up to about 0.4 eV (0.7 in SrTiO₃). No shift of a surface species from a free molecule was checked against measurements, and such a one also has the error of the face's vacuum level. The lines are for this coverage, and include the field of the species in the other cells. In three PBEsol tests outside metals, a quarter of the coverage moved a line by 0.14 to 0.37 eV, or 14 to 27% of the species' change to the vacuum level. A line also depends on its structure: bonds 0.02 Å shorter moved one molecule's Hf 4f by 0.22 eV.", "not_calculated": "La's line, which charge transfer splits in two.", "substrate": {"about": "Its own lines are of a hole on one atom near the clean slab's middle, which is only 6 Å under its outermost atoms, moved by their initial-state shifts to the mean of that element's atoms there.", "doubt": "The energy of the hole in O was slow to settle, so such a line, and the shifts from it, are less sure.", "binding_energy_eV": {"O 1s": {"r²SCAN": 532.08, "HSE06": 532.0, "PBEsol": 532.34}}, "standard_deviation_of_those_atoms'_levels_in_r²SCAN_eV": {"O": 0.11}, "electronic_permittivity_in_the_slab's_middle_in_r²SCAN": 4.2, "change_of_the_vacuum_level_from_the_clean_face's_in_r²SCAN_eV": 0.88}, "lines": [{"line": "Hf 4f7/2", "atom": "Hf1", "which_is": "Hf in C6H18HfN3, bonded to 3 N, and to 3 O of the surface", "atoms_like_it_with_itself": 1, "bond_lengths_ang": {"N": [2.09, 2.15, 2.17], "surface O": [2.0, 2.21, 2.41]}, "height_over_the_clean_face's_outermost_heavy_atom_ang": 1.3, "doubt": "Its energy was slow to settle, as La₂O₃'s is without a hole too, and so is a little less sure.", "binding_energy_eV": {"r²SCAN": 18.67, "HSE06": 18.68, "PBEsol": 18.36}, "shifts": [{"from": "free Hf(NMe2)4's Hf bonded to 4 N", "eV": {"r²SCAN": -1.52, "HSE06": -1.51, "PBEsol": -1.56}, "initial-state_part_in_r²SCAN_eV": -0.67, "final-state_part_in_r²SCAN_eV": -0.85}], "in_r²SCAN": {"bader_charge_without_and_with_the_hole_e": [2.51, 2.55], "species'_gain_of_bader_electrons_with_the_hole": 0.35, "correction_for_the_hole's_images_already_included_eV": 3.38}}, {"line": "N 1s", "atom": "N2", "which_is": "N in C6H18HfN3, bonded to 2 C and Hf", "atoms_like_it_with_itself": 3, "bond_lengths_ang": {"C": [1.45, 1.45], "Hf": [2.17]}, "hydrogen_bonds": ["accepted from O, 2.04 Å from the H"], "height_over_the_clean_face's_outermost_heavy_atom_ang": 1.8, "doubt": "Its energy was slow to settle, as La₂O₃'s is without a hole too, and so is a little less sure.", "binding_energy_eV": {"r²SCAN": 400.97, "HSE06": 401.01, "PBEsol": 401.11}, "shifts": [{"from": "free Hf(NMe2)4's N bonded to 2 C and Hf", "eV": {"r²SCAN": -1.99, "HSE06": -1.99, "PBEsol": -2.02}, "initial-state_part_in_r²SCAN_eV": -1.13, "final-state_part_in_r²SCAN_eV": -0.86}], "in_r²SCAN": {"bader_charge_without_and_with_the_hole_e": [-1.3, -1.21], "species'_gain_of_bader_electrons_with_the_hole": 0.16, "range_of_the_like_atoms'_initial-state_shifts_from_this_one_eV": [-0.27, 0.01], "correction_for_the_hole's_images_already_included_eV": 3.42}}, {"line": "C 1s", "atom": "C3", "which_is": "C in C6H18HfN3, bonded to 3 H and N", "atoms_like_it_with_itself": 6, "bond_lengths_ang": {"H": [1.09, 1.1, 1.11], "N": [1.45]}, "height_over_the_clean_face's_outermost_heavy_atom_ang": 2.2, "doubt": "Its energy was slow to settle, as La₂O₃'s is without a hole too, and so is a little less sure.", "binding_energy_eV": {"r²SCAN": 288.93, "HSE06": 288.95, "PBEsol": 288.86}, "shifts": [{"from": "free Hf(NMe2)4's C bonded to 3 H and N (the mean of 8 such atoms, at 290.92 eV in r²SCAN, which lie from 290.85 to 290.98)", "eV": {"r²SCAN": -1.98, "HSE06": -1.99, "PBEsol": -2.03}, "initial-state_part_in_r²SCAN_eV": -1.0, "final-state_part_in_r²SCAN_eV": -0.98}], "in_r²SCAN": {"bader_charge_without_and_with_the_hole_e": [0.41, -0.76], "species'_gain_of_bader_electrons_with_the_hole": 0.11, "range_of_the_like_atoms'_initial-state_shifts_from_this_one_eV": [-0.16, 0.28], "correction_for_the_hole's_images_already_included_eV": 3.45}}, {"line": "O 1s", "atom": "O4", "which_is": "surface O bonded to H and 3 La, and to Hf of the species", "atoms_like_it_with_itself": 1, "bond_lengths_ang": {"H": [0.97], "La": [2.71, 2.78, 2.97], "species Hf": [2.41]}, "hydrogen_bonds": ["donated to N, 2.32 Å from the H"], "height_over_the_clean_face's_outermost_heavy_atom_ang": -0.1, "doubt": "Its energy was slow to settle, as La₂O₃'s is without a hole too, and so is a little less sure.", "binding_energy_eV": {"r²SCAN": 534.22, "HSE06": 534.16, "PBEsol": 534.18}, "shifts": [{"from": "the substrate's own line", "eV": {"r²SCAN": 2.14, "HSE06": 2.16, "PBEsol": 1.84}, "initial-state_part_in_r²SCAN_eV": 1.02, "final-state_part_in_r²SCAN_eV": 1.12}], "in_r²SCAN": {"bader_charge_without_and_with_the_hole_e": [-1.37, -0.87], "correction_for_the_hole's_images_already_included_eV": 3.24}}, {"line": "O 1s", "atom": "O5", "which_is": "surface O bonded to H and 2 La, and to Hf of the species", "atoms_like_it_with_itself": 1, "bond_lengths_ang": {"H": [0.96], "La": [2.58, 2.59], "species Hf": [2.21]}, "height_over_the_clean_face's_outermost_heavy_atom_ang": 0.1, "doubt": "Its energy was slow to settle, as La₂O₃'s is without a hole too, and so is a little less sure.", "binding_energy_eV": {"r²SCAN": 534.84, "HSE06": 534.81, "PBEsol": 534.82}, "shifts": [{"from": "the substrate's own line", "eV": {"r²SCAN": 2.76, "HSE06": 2.81, "PBEsol": 2.48}, "initial-state_part_in_r²SCAN_eV": 1.42, "final-state_part_in_r²SCAN_eV": 1.34}], "in_r²SCAN": {"bader_charge_without_and_with_the_hole_e": [-1.33, null], "correction_for_the_hole's_images_already_included_eV": 3.22}}, {"line": "O 1s", "atom": "O6", "which_is": "surface O bonded to 2 La, and to Hf of the species", "atoms_like_it_with_itself": 1, "bond_lengths_ang": {"La": [2.37, 2.4], "species Hf": [2.0]}, "height_over_the_clean_face's_outermost_heavy_atom_ang": -0.3, "doubt": "Its energy was slow to settle, as La₂O₃'s is without a hole too, and so is a little less sure.", "binding_energy_eV": {"r²SCAN": 532.33, "HSE06": 532.26, "PBEsol": 532.51}, "shifts": [{"from": "the substrate's own line", "eV": {"r²SCAN": 0.25, "HSE06": 0.26, "PBEsol": 0.17}, "initial-state_part_in_r²SCAN_eV": -0.03, "final-state_part_in_r²SCAN_eV": 0.28}], "in_r²SCAN": {"bader_charge_without_and_with_the_hole_e": [-1.32, -0.81], "correction_for_the_hole's_images_already_included_eV": 3.21}}], "agreement_of_the_functionals": {"shifts_whose_sign_they_agree_on": 6, "shifts_whose_sign_they_disagree_on": 0, "their_mean_span": "0.14 eV, or 8% of the shifts' mean size"}, "clean_face's_top_atoms'_binding_energies_in_r²SCAN_eV": ["O bonded to H and 2 La, 0.0 Å deep: 534.17", "O bonded to H and 3 La, 0.3 Å deep: 534.66", "O bonded to 4 La, 2.4 Å deep: 532.16", "O bonded to 6 La, 3.3 Å deep: 531.82", "O bonded to 5 La, 3.2 Å deep: 531.90"], "structure": {"about": "In Å, with z along the outward normal. The atoms with lines are numbered, and the rest of the species and the slab's nearest atoms follow.", "cell_ang": [[11.786, 0.0, 0.0], [-5.893, 10.207, 0.0], [0.0, 0.0, 27.0]], "atoms": ["Hf1 0.00 0.00 0.00", "N2 1.68 -1.28 0.52", "C3 1.54 -2.66 0.95", "O4 -0.62 -1.88 -1.37", "O5 -1.74 0.71 -1.17", "O6 0.94 0.82 -1.57", "C -1.00 -1.21 2.64", "N -1.46 -0.87 1.31", "C -2.88 -1.07 1.22", "H -1.13 -2.28 2.88", "H 0.06 -0.97 2.75", "H -1.54 -0.64 3.42", "H -3.24 -0.82 0.22", "H -3.44 -0.45 1.94", "H -3.19 -2.11 1.43", "C 2.79 -0.67 1.23", "H 2.93 0.37 0.93", "H 3.74 -1.21 1.04", "H 2.65 -0.67 2.32", "H 0.70 -3.14 0.45", "H 2.44 -3.25 0.73", "H 1.38 -2.74 2.04", "C -0.48 2.09 2.32", "N 0.33 1.68 1.19", "C 1.44 2.59 1.04", "H -1.35 1.45 2.42", "H 0.08 2.06 3.27", "H -0.83 3.13 2.20", "H 2.06 2.31 0.18", "H 1.10 3.64 0.90", "H 2.10 2.61 1.93", "H -2.48 1.09 -0.70", "H -0.99 -2.21 -0.53", "H 2.99 -2.00 -0.87", "H 1.08 3.49 -1.18", "H -4.43 -2.36 -0.62", "H 3.47 0.30 -1.16", "H -4.73 0.11 -1.05", "La 1.64 -0.91 -3.03", "La -0.53 2.00 -3.06", "La -2.61 -0.94 -2.95", "H 1.43 -5.47 -0.50", "O -4.46 -2.33 -1.58", "O 3.43 -2.31 -1.68", "La -0.55 -4.32 -2.69", "H -2.70 -5.42 -0.53", "H -2.27 3.46 -1.12", "O -4.64 0.46 -1.94", "O 1.03 3.69 -2.12", "O -0.53 -0.34 -3.84", "O 3.83 0.50 -2.03", "O -2.24 3.50 -2.08", "O 1.28 -5.40 -1.45", "O 1.75 1.44 -4.47", "O -2.23 -3.11 -3.69"]}, "run_times": ["the ground state of a slab in VASP, in PBEsol and then r²SCAN and then HSE06, with its answer to a field (135 atoms): 9,664 s on 16 vCPUs (AMD EPYC).", "a core hole of a slab in VASP, in PBEsol and then r²SCAN and then HSE06, 6 runs (135 atoms): 2,271 to 3,765 s each on 16 vCPUs (AMD EPYC, Intel Xeon)."]}